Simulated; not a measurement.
{"formula": "MgInGaSe4", "space_group": "I-4", "property": "Raman spectrum", "method": {"name": "harmonic modes at Γ, from force constants by displacements in r²SCAN+rVV10, and Born charges and Raman tensors by perturbation theory in r²SCAN, with Placzek's formula for a powder's areas at 532 nm and 300 K, off resonance", "program": "The DFT code, with our own scripts for the modes, their symmetries and their areas", "known_error": "In our tests on 40 insulators, half of 110 measured Raman lines were met within 1.4%, and nine in ten within 7%; the line of largest area was the one that is measured strongest in 8 of 10 crystals (whose spectra we took from memory), and no efficiency was set against a measured one."}, "notes": ["Strongest means of largest area. Widths aren't calculated, and a narrow line may stand taller.", "Only a few kinds of bond are examined in naming a mode's motion, so it may also stretch others.", "Stability away from Γ wasn't calculated.", "The remaining notes are on the crystal's structure and ground state.", "The gap in r²SCAN+rVV10 is typically 20 to 30% too narrow, by our tests."], "caution": "Some of these results are doubtful; see the notes after them.", "structure": {"cell": {"a": 5.708, "c": 11.333}, "sites": [["Mg", "2a", 0, 0, 0], ["In", "2c", 0, 0.5, 0.25], ["Ga", "2b", 0, 0, 0.5], ["Se", "8g", 0.2142, 0.2604, 0.629]], "relaxed_in": "r²SCAN+rVV10", "starting_structure": "a calculated one, made by putting other elements into a structure from the Materials Project or the Crystallography Open Database and relaxing it with the learned potential PET-OMat"}, "values": {"lines_allowed_by_symmetry": 13, "strongest_line_cm-1": 132, "strongest_line_percent_of_area": 57, "strongest_line_efficiency_1e-9_per_cm_per_sr": 3300, "total_efficiency_1e-9_per_cm_per_sr": 5800, "lines": [{"frequency_cm-1": 74, "symmetry": "E", "area_percent_of_strongest": 2, "kinetic_energy_and_motion": "Se 60%, In 22%"}, {"frequency_cm-1": 97, "symmetry": "E", "area_percent_of_strongest": 18, "kinetic_energy_and_motion": "Se 65%, Ga 19%"}, {"frequency_cm-1": 98, "symmetry": "B", "area_percent_of_strongest": 7, "kinetic_energy_and_motion": "Se 59%, In 26%"}, {"frequency_cm-1": 105, "symmetry": "B", "area_percent_of_strongest": 6, "kinetic_energy_and_motion": "Se 49%, Ga 22%, In 20%"}, {"frequency_cm-1": 132, "symmetry": "A", "area_percent_of_strongest": 100, "kinetic_energy_and_motion": "Se 100%"}, {"frequency_cm-1": 177, "symmetry": "A", "area_percent_of_strongest": 28, "kinetic_energy_and_motion": "Se 100%"}, {"frequency_cm-1": 197, "symmetry": "A", "area_percent_of_strongest": "<1", "kinetic_energy_and_motion": "Se 100%"}, {"frequency_cm-1": 201, "symmetry": "B", "area_percent_of_strongest": 9, "kinetic_energy_and_motion": "Se 69%, In 30%"}, {"frequency_cm-1": 211, "symmetry": "E", "area_percent_of_strongest": 2, "kinetic_energy_and_motion": "Se 57%, In 42%"}, {"frequency_cm-1": 235, "symmetry": "E", "area_percent_of_strongest": 2, "kinetic_energy_and_motion": "Ga 56%, Se 42%; stretches Ga–Se"}, {"frequency_cm-1": 249, "symmetry": "B", "area_percent_of_strongest": "<1", "kinetic_energy_and_motion": "Ga 52%, Se 46%; stretches Ga–Se"}, {"frequency_cm-1": 274, "symmetry": "E", "area_percent_of_strongest": "<1", "kinetic_energy_and_motion": "Mg 83%, Se 15%; stretches Mg–Se"}, {"frequency_cm-1": 290, "symmetry": "B", "area_percent_of_strongest": "<1", "kinetic_energy_and_motion": "Mg 76%, Se 16%; stretches Mg–Se"}], "optical_modes_by_where_symmetry_allows_them": {"Raman": "3A", "Raman and infrared": "5B + 5E"}, "mean_electronic_permittivity": 6.07}, "ground_state": {"method": "r²SCAN+rVV10", "program": "dft", "energy_above_hull_meV_per_atom": 6, "magnetic_order": "none"}, "notes_on_the_results": {"notes": ["In the vibration at 132 cm⁻¹, with the largest move of an atom taken as 0.1 Å, the first-order changes of length include +0.02 Å for Ga–Se (2.42 Å long), +0.05 Å for Mg–Se (2.58 Å long) and +0.04 Å for In–Se (2.60 Å long).", "With a least direct gap of only 2.06 eV in r²SCAN+rVV10, the Raman strengths are rough, and in our test a gap of 1.2 eV gave ZnO the wrong strongest line. They grow fast as a gap narrows, so any error in the gap shows in them, and a laser of 2.33 eV that is near the real gap, or above it, gives other strengths, by resonance.", "Polar modes are given at their transverse frequencies, with only the Raman area that is scattered within about 15 cm⁻¹ of those. Their longitudinal and oblique waves scatter at other frequencies, up to 311 cm⁻¹, and are left out of the lines, the total and the shares."]}, "run_times": {"this_property": ["r²SCAN+rVV10 finite-difference Γ-point phonons with their ground state (7 atoms, 75 k-points): 31 s on 16 vCPUs (AMD EPYC).", "r²SCAN DFPT permittivity and Born charges with their ground state (7 atoms, 75 k-points, 7×7×7 k-mesh for the density and further k-points of its own for the field's response): 30 s on 16 vCPUs (AMD EPYC).", "r²SCAN DFPT Raman tensors and χ⁽²⁾ with their ground state (7 atoms, 4×4×4 k-mesh, 9×9×9 k-mesh for the density and further k-points of its own for the field's response): 4.8 min on 16 vCPUs (Intel Xeon).", "Together these used 93 vCPU-minutes."]}}